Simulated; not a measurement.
{"formula": "Ag5SbS4Cl2", "space_group": "Amm2", "property": "spin–orbit splittings at the band edges", "method": {"name": "r²SCAN with spin–orbit coupling", "program": "dft", "known_error": "In our tests on 11 semiconductors with no atom heavier than tellurium, r²SCAN's split-off energies were typically 5% under the measured ones (in Carrier and Wei, arXiv:cond-mat/0403409), while its gaps are usually too narrow, and its spin splittings have had only one test against measurement (Sakano et al., arXiv:1205.3005)."}, "notes": ["The bands, and so the gap, were made self-consistent with spin–orbit coupling, with no atom moved.", "The remaining notes are on the crystal's structure and ground state.", "r²SCAN puts Cu's and Ag's filled d levels too high, so such a compound's gap is typically 0.6 to 1.1 eV too narrow, and can close."], "caution": "Some of these results are doubtful; see the notes after them.", "values": {"r²SCAN_gap_without_the_coupling_eV": 1.07, "r²SCAN_gap_with_the_coupling_eV": 1.06, "valence_top_at": "Γ", "conduction_bottom_at": "Γ", "valence_spin_splitting_meV": 3, "valence_spin_splitting_coefficient_α_eV_Å": "under 0.05", "conduction_spin_splitting_meV": 0, "conduction_spin_splitting_coefficient_α_eV_Å": 0.09}, "structure": {"cell": {"a": 7.672, "b": 11.606, "c": 6.218}, "sites": [["Ag", "2a", 0, 0, 0], ["Ag", "8f", 0.2698, 0.1954, 0.4578], ["Sb", "2b", 0.5, 0, 0.052], ["S", "4c", 0.2471, 0, 0.2706], ["S", "4e", 0.5, 0.1655, 0.8274], ["Cl", "4d", 0, 0.1703, 0.7189]], "relaxed_in": "r²SCAN", "starting_structure": "a calculated one, made by putting other elements into a structure from the Materials Project or the Crystallography Open Database and relaxing it with the learned potential PET-OMat"}, "ground_state": {"method": "r²SCAN", "program": "dft", "energy_above_hull_meV_per_atom": 7, "magnetic_order": "none"}, "notes_on_the_results": {"notes": ["r²SCAN's gap with the coupling, 1.06 eV, is well under HSE06's with spin–orbit coupling, 1.79, which can make the spin splittings many times too large.", "Without the coupling, neither edge is a threefold level that lies clear of the other bands, so no split-off energy is given.", "Spins at the valence edge: the band's two branches lie 2.5 meV apart. The edge lies 0.068 Å⁻¹ from Γ, where time reversal makes them meet, and under 1 meV higher than the band there. Near Γ they have no splitting that is linear in k, or one with a coefficient under 0.05 eV Å. The fit gives about 0.031, which is too small to be resolved here.", "Spins at the conduction edge: the band's two branches lie within 1 meV of each other. Near Γ they part by 2αk, with a linear coefficient α of 0.09 eV Å along [0 1 0] and next to nothing across it. The spins keep mostly to one axis, along [1 0 0]. Their component along it makes up 98% of their squared length, with each direction of k weighted by its splitting squared. Rashba's pattern makes up 37% of the spins' squared length, with the same weights."]}, "run_times": {"this_property": ["r²SCAN+SOC single point with band energies (12 atoms, 45 k-points, with a search for the band edges over many further k-points): 60 s on 16 vCPUs (Intel Xeon)."]}}